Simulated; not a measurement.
{"formula": "C10H8CdN6Se2", "space_group": "P2_1/c", "property": "Bader charges", "method": {"name": "r²SCAN+rVV10, with Bader's analysis of the density", "program": "our DFT code", "known_error": "In our tests on over 100 crystals, our DFT code's and VASP's mean charges of an element differed by 0.01 e in the median, and by about 0.3 e at most, in perchlorates, where our DFT code's match a calculation with all the electrons."}, "notes": ["Sites are numbered by element in the order of the structure's list, and are given only where an element's atoms differ by 0.05 e or more.", "A Bader charge is not an oxidation state: in a salt it's usually smaller, and in an alloy it also counts how the atoms share the space.", "Our own script averages the atoms' charges, and gives any maximum of the density on a bond between two like atoms of a non-metal or metalloid to those atoms.", "The remaining notes are on the crystal's structure and ground state.", "The gap in r²SCAN+rVV10 is typically 20 to 30% too narrow, by our tests."], "structure": {"cell": {"a": 8.276, "b": 5.965, "c": 13.565, "beta": 92.72}, "sites": [["Cd", "2a", 0, 0, 0], ["C", "4e", 0.0964, 0.0122, 0.6134], ["C", "4e", 0.3016, 0.718, 0.9142], ["C", "4e", 0.3472, 0.0948, 0.9098], ["C", "4e", 0.4678, 0.1642, 0.1524], ["C", "4e", 0.4915, 0.0574, 0.8655], ["N", "4e", 0.1118, 0.1818, 0.5714], ["N", "4e", 0.2514, 0.5751, 0.4341], ["N", "4e", 0.4383, 0.6644, 0.8726], ["H", "4e", 0.2218, 0.583, 0.9344], ["H", "4e", 0.3063, 0.2619, 0.9271], ["H", "4e", 0.3563, 0.2056, 0.1872], ["H", "4e", 0.4306, 0.6947, 0.6536], ["Se", "4e", 0.0714, 0.7544, 0.6779]], "relaxed_in": "r²SCAN+rVV10", "starting_structure": "a measured one from the Crystallography Open Database"}, "values": {"mean_charges_e": {"Cd": 1.23, "C": 0.6, "N": -1.35, "H": 0.1, "Se": 0.0}, "charges_of_unlike_sites_e": {"C1": 0.73, "C2": 1.17, "C3": 0.54, "C4": 0.56, "C5": 0.0, "N1": -1.41, "N2": -1.34, "N3": -1.28}, "mean_basin_volumes_Å3": {"Cd": 15.9, "C": 9.9, "N": 16.7, "H": 6.0, "Se": 35.2}}, "ground_state": {"method": "r²SCAN+rVV10", "program": "our DFT code", "energy_above_hull_meV_per_atom": 276, "magnetic_order": "none"}, "notes_on_the_results": {"notes": ["The remaining notes are on the crystal's structure and ground state.", "Its volume ends 6% smaller than in the measured structure from which it began. The calculation leaves out thermal and zero-point expansion."]}, "run_times": {"this_property": ["Our DFT code, r²SCAN+rVV10 single point with Bader charges (54 atoms, 60 k-points): 44 s on 16 vCPUs (AMD EPYC)."]}}